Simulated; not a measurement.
{"formula": "KBaB5O9", "space_group": "P2_1/c", "property": "an insulator's quasiparticle gap, as photoemission measures it", "method": {"name": "G₀W₀, starting from the crystal as relaxed in r²SCAN", "program": "dft", "settings": {"start": "r²SCAN"}, "as_run": ["G₀W₀ from r²SCAN, by the DFT code, on the structure that r²SCAN relaxed in the DFT code, with the screening's full dependence on frequency and without spin–orbit coupling or phonons."], "by_quantity": ["band gap, least direct gap: G₀W₀ from r²SCAN"], "in_general": "One step of many-body perturbation theory corrects a starting functional's band edges for screened exchange and correlation. Excitons, phonons and spin–orbit coupling, which usually lower absorption edges, are left out. Started from r²SCAN it averaged 0.1 eV above 24 simple solids' measured gaps, and started from HSE06 0.3, scattering by 0.2. From r²SCAN, shallow filled d levels left gaps too narrow, by 1.4 eV in CuCl and 0.5 in ZnO, probably partly because our basis is incomplete. The DFT code calculates the quasiparticle levels. Our own scripts extrapolate them in plane waves and k-points, interpolate the corrections onto the crystal's denser bands, and for heavy atoms may estimate spin–orbit coupling from its effect in r²SCAN.", "caveats": ["Leaving out phonons usually makes such a gap too wide, but G₀W₀ itself can fall short here, and the two errors then partly cancel: against measured gaps with the phonons' narrowing removed, G₀W₀ from r²SCAN was 0.3 eV too narrow in MgO and 0.9 in LiF."]}, "notes": ["G₀W₀ from r²SCAN, by the DFT code, on the structure that r²SCAN relaxed in the DFT code, with the screening's full dependence on frequency and without spin–orbit coupling or phonons."], "values": {"band_gap_by_G₀W₀_from_r²SCAN_in_eV": 8.21, "least_direct_gap_by_G₀W₀_from_r²SCAN_in_eV": 8.24, "excess_of_the_least_direct_gap_over_the_band_gap_by_G₀W₀_from_r²SCAN_in_eV": 0.03}, "structure": {"cell": {"a": 6.69, "b": 14.509, "c": 8.482, "beta": 104.49}, "sites": [["K", "4e", 0.0335, 0.0856, 0.3411], ["Ba", "4e", 0.4079, 0.7273, 0.4442], ["B", "4e", 0.0457, 0.1537, 0.8599], ["B", "4e", 0.0847, 0.2443, 0.6185], ["B", "4e", 0.2968, 0.5617, 0.729], ["B", "4e", 0.3313, 0.1155, 0.7288], ["B", "4e", 0.42, 0.548, 0.1739], ["O", "4e", 0.0078, 0.1848, 0.0156], ["O", "4e", 0.0147, 0.7305, 0.7604], ["O", "4e", 0.0912, 0.5744, 0.6964], ["O", "4e", 0.2456, 0.1891, 0.6038], ["O", "4e", 0.2595, 0.1299, 0.8733], ["O", "4e", 0.2828, 0.0256, 0.6529], ["O", "4e", 0.361, 0.6356, 0.1486], ["O", "4e", 0.3691, 0.0264, 0.2698], ["O", "4e", 0.4372, 0.6313, 0.7273]], "relaxed_in": "r²SCAN", "starting_structure": "a measured one from the Crystallography Open Database"}, "notes_on_the_results": {"notes": ["Band gap by G₀W₀: 8.21 eV, indirect, from the zone-boundary point k = (0.5, 0, 0) to Γ. The least direct gap is 8.24 eV, at Γ. Other k-points, in another valley or along a flat band, lie so near an edge in energy that whether the gap is direct is too close to tell. Taken at face value, the valence band is about as high at a point near k = (0.25, 0, 0.25) as at the zone-boundary point k = (0.5, 0, 0). Here k is in the reciprocal axes of the conventional cell.", "In r²SCAN, G₀W₀'s two edge states lie 5.63 eV apart. With bare exact exchange in place of r²SCAN's exchange and correlation they would lie 14.9 eV apart, so screening takes back 6.7 eV. The quasiparticles' weights Z are 0.80 at the top and 0.88 at the bottom.", "Convergence: 8 k-points, with the screening and the empty bands cut off at 100 eV, give an unconverged 7.54 eV. Extrapolating the mesh, from 4 and 8 points, changes that by 0.00 eV. Extrapolating the basis, by runs with harder PAW files and cutoffs of up to 260 eV on a coarser mesh, and by a remainder that is fitted to higher cutoffs in small cells, changes it by +0.67 eV. The numerical error is about ±0.11 eV, mostly from the basis.", "Leaving out phonons usually makes such a gap too wide, but G₀W₀ itself can fall short here, and the two errors then partly cancel: against measured gaps with the phonons' narrowing removed, G₀W₀ from r²SCAN was 0.3 eV too narrow in MgO and 0.9 in LiF. Spin–orbit coupling changes r²SCAN's gap by under 0.02 eV."], "on_the_method": {"caveats": ["The numerical error is about ±0.11 eV, mostly from the basis."], "uncertainty_of_the_calculation": {"band gap": "0.11 eV"}}}, "run_times": {"this_calculation": ["G₀W₀@r²SCAN quasiparticle energies with their ground state, 3 runs (64 atoms): from 65 s (2 k-points, 1,986 bands, 100 eV screening cutoff) to 2.6 min (2 k-points, 2,124 bands, 105 eV screening cutoff) on 16 vCPUs, summing to 4.9 min.", "G₀W₀@r²SCAN quasiparticle energies with their ground state, 3 runs (64 atoms): from 2.6 min (8 k-points, 1,986 bands, 100 eV screening cutoff) to 21 min (2 k-points, 7,765 bands, 260 eV screening cutoff) on 60 vCPUs (Intel Xeon), summing to 28 min.", "r²SCAN single point with band energies, 2 runs (64 atoms, 12 k-points, bands at 2 k-points): 9 to 35 s each on 16 vCPUs.", "r²SCAN+SOC single point with band energies (64 atoms, 12 k-points, with a search for the band edges over many further k-points): 89 s on 16 vCPUs (AMD EPYC).", "Together these used 30 vCPU-hours."]}}